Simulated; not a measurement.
{"formula": "FeIrGa", "space_group": "P-62m", "property": "plasma frequency and Fermi velocity", "method": {"name": "r²SCAN", "program": "The DFT code and BoltzTraP2 26.3.1", "known_error": "In our tests on 28 metals, its plasma frequencies missed the measured ones by 13% in the median and were mostly too high, most of all in the magnets Fe and FeSn, at 1.7 and 2.6 times the measured."}, "notes": ["BoltzTraP2 interpolated the bands from 357 irreducible k-points. The sums over the Fermi surface are at 300 K, without spin–orbit coupling. The plasma frequency is Drude's, unscreened. All electrons are taken to have one mean free path λ, which isn't calculated. Correlations that make electrons heavier are left out.", "These are the figures of the magnetic order that is given, and can change much with that order.", "The remaining notes are on the crystal's structure and ground state.", "r²SCAN puts the magnetic metals Cr, Fe and Co too low in energy beside many of their compounds, so one that has been made can seem unstable, most of all where that element is among its competing phases.", "r²SCAN can give a metal moments that are too large, or that the real one lacks, and can choose the wrong order."], "structure": {"cell": {"a": 7.158, "c": 2.84}, "sites": [["Fe", "3f", 0.3751, 0, 0], ["Ir", "1a", 0, 0, 0], ["Ir", "2d", "1/3", "2/3", 0.5], ["Ga", "3g", 0.7049, 0, 0.5]], "relaxed_in": "r²SCAN", "starting_structure": "a calculated one from the Alexandria database"}, "values": {"plasma_frequency_eV": 3.93, "rms_fermi_velocity_1e5_m_per_s": 4.81, "resistivity_times_mean_free_path_1e-16_ohm_m2": 17.3, "lowest_plasma_frequency_eV": 3.79, "highest_plasma_frequency_eV": 4.2, "resistivity_times_mean_free_path_along_best_axis_1e-16_ohm_m2": 12.0, "resistivity_times_mean_free_path_along_worst_axis_1e-16_ohm_m2": 22.1, "spin_polarisation_of_current_percent": 61}, "ground_state": {"method": "r²SCAN", "program": "dft", "energy_above_hull_meV_per_atom": 83, "magnetic_order": "ferromagnetic"}, "notes_on_the_results": {"notes": ["The plasma frequency is 3.79 eV in the ab plane and 4.20 along c, with a root mean square of 3.93.", "The resistivity times λ is 22.1 × 10⁻¹⁶ Ω m² in the ab plane and 12.0 along c, with a harmonic mean of 17.3.", "The mean plasma frequency is 3.53 eV for the majority spin and 1.74 eV for the minority spin, which add in squares. In these sums the two spins have 0.14 and 0.22 states per eV and atom, with root-mean-square velocities of 6.91 and 2.72 × 10⁵ m/s. With one relaxation time, the current's spin polarisation is 61%, in favour of the majority spin."]}, "run_times": {"this_property": ["r²SCAN single point with band energies, 5 runs (9 atoms, 833 k-points, spin-polarised): from 18 s (bands at 72 k-points) to 39 s (bands at 320 k-points) on 16 vCPUs, summing to 2.4 min.", "BoltzTraP2, band interpolation and Boltzmann transport, 3 runs (9 atoms): from 12 s (14 bands, 72 irreducible k-points) to 24 s (15 bands, 144 irreducible k-points) on 4 vCPUs (Intel Xeon), summing to 51 s.", "Together these used 42 vCPU-minutes."]}}